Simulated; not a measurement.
{"formula": "Ag6Cl5F", "space_group": "C2/m", "property": "effective masses", "method": {"name": "r²SCAN without spin–orbit coupling or phonons, as the bare bands' conductivity masses, averaged over each edge's carriers at 300 K", "program": "The DFT code and BoltzTraP2 26.3.1"}, "notes": ["A carrier's mass is the harmonic mean over directions.", "The distance to the next band is the least at one k-point, among the states within 0.1 eV of the edge.", "Coordinates of k are in the reciprocal axes of the conventional cell.", "The remaining notes are on the crystal's structure and ground state.", "r²SCAN puts Cu's and Ag's filled d levels too high, so such a compound's gap is typically 1 to 2 eV too narrow, and can close."], "caution": "Some of these results are doubtful; see the notes after them.", "structure": {"cell": {"a": 6.676, "b": 11.513, "c": 6.659, "beta": 109.48}, "sites": [["Ag", "4i", 0.2713, 0, 0.7341], ["Ag", "8j", 0.2333, 0.3463, 0.7374], ["Cl", "2a", 0, 0, 0], ["Cl", "4g", 0, 0.3329, 0], ["Cl", "4h", 0, 0.1676, 0.5], ["F", "2d", 0, 0.5, 0.5]], "relaxed_in": "r²SCAN", "starting_structure": "a calculated one from the Alexandria database"}, "values": {"electron_mass_mₑ": 0.31, "electron_masses_by_direction_mₑ": {"at 3° from [10−1]": 0.3, "across that direction": 0.31}, "electron_density_of_states_mass_mₑ": 0.3, "effective_density_of_conduction_states_at_300_K_per_cm3": 4.2e+18, "conduction_bottom_at": "Γ", "distance_to_the_next_conduction_band_eV": 3.41, "hole_mass_mₑ": 1.3, "hole_masses_by_direction_mₑ": {"along [10−1]": 0.76, "along b": 1.4, "along [101]": 3.0}, "hole_density_of_states_mass_mₑ": 4.4, "effective_density_of_valence_states_at_300_K_per_cm3": 2.3e+20, "valence_top_at": "near k = (0.15, 0.5, 0.16)", "distance_to_the_next_valence_band_eV": 0.04}, "ground_state": {"method": "r²SCAN", "program": "dft", "energy_above_hull_meV_per_atom": 4, "magnetic_order": "none"}, "notes_on_the_results": {"notes": ["The valence band comes within 0.02 eV of its top at a point near k = (0.44, 0, −0.62) too.", "The gap of these bands, 1.07 eV, is well under HSE06's with spin–orbit coupling, 2.00, so their edges may be other states than the real ones, or have other shapes."], "on_the_method": {"known_error": "These bands' gap is far from HSE06's, which our tests don't cover, and a light band's mass can then be off by a factor of two or more."}}, "run_times": {"this_property": ["r²SCAN single point with band energies, 5 runs (12 atoms, 36 k-points): from 11 s (bands at 77 k-points) to 26 s (bands at 320 k-points) on 16 vCPUs (Intel Xeon), summing to 95 s.", "r²SCAN single point with band energies (12 atoms, 36 k-points, bands at 1 k-point): 11 s on 4 vCPUs (Intel Xeon).", "BoltzTraP2, band interpolation and Boltzmann transport (12 atoms, 5 bands, 598 irreducible k-points): 8 s on 4 vCPUs (AMD EPYC).", "Together these used 27 vCPU-minutes."]}}